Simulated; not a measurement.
{"material": "amorphous GaScO₃ on 4H-SiC", "family": "amorphous insulators on GaN and silicon carbide", "design": {"channel": "4H-SiC", "host": "Ga", "guest": "Sc", "share": 0.5, "nitrogen": 0}, "what": "band alignment of amorphous GaScO₃ on 4H-SiC(0001)", "method": "The line-up is the mean of 10 stacks in r²SCAN, and the insulator's edges are the median of 6 vibrating cells in dielectric-dependent PBE0. All were quenched with the learned potential PET-MAD. The channel's edges are HSE06's, with spin–orbit coupling. The code is our DFT code, but for the channel's lattice and spin–orbit shift and the permittivity, which are VASP's. The interfaces are abrupt, with no interlayer. A stack has a gap if r²SCAN gives it over 0.3 eV at its one k-point. The others are averaged in, and the barriers are unsound if they are the majority. The optical permittivity is from r²SCAN in VASP.", "check_against_measurements": {"summary": "Barriers for holes were compared with 18 photoemission values from three groups, mostly of simple oxides on GaN. A change of insulator within one group's values was 0.63 eV off, against 1.03 eV for predicting no change, but among the metal oxides alone it was hardly better than predicting no change. Barriers for electrons failed the same check (1.6 eV off, no better than no change), and oxynitrides, the interface's own dipole and the other properties are unchecked.", "properties": {"barrier for holes": {"bar": "missed, with an error in a change of 0.63 eV, where 0.5 was allowed and predicting no change gives 1.03", "least_change_taken_as_resolved": "0.65 eV"}}, "failed": {"barrier for electrons": "an error in a change of 1.63 eV, against a bar of 0.50 and 1.60 for predicting no change"}}, "known_limit": "Against 12 measured cases on GaN and SiC, ten of this method's conduction edges were within about 0.8 eV, as often high as low. MgO's was about 3 eV too low, and that of an oxide of Al and Ti 1.5 eV too high. So a change in the barrier for electrons between insulators was no better than predicting none.", "caveats": ["By our own rule, a cell is partly crystallised if its cations' strongest Bragg peak is over half a perfect crystal's. Glassy ones have 0.15 to 0.4 of it, and some lie between.", "The hybrid's gaps of these glasses can miss those of real films by about 2 eV either way. Silica's is 9.9 eV against a measured 8.9 (Afanas'ev and Stesmans, 2000), and MgO's barriers on GaN are 2.3 eV for holes and 0.1 for electrons, against a measured 1.2 and 2.8 (Supardan and colleagues, 2019)."], "percent_of_stacks_with_a_gap": 100.0, "channel_gap_ev": 3.137, "values": {"electron_barrier_ev": 0.153, "hole_barrier_ev": 2.142, "insulator_gap_ev": 5.433, "density_g_cm3": 4.234, "optical_permittivity": 3.668}, "standard_errors_of_sampling": {"electron_barrier_ev": 0.104, "hole_barrier_ev": 0.118, "insulator_gap_ev": 0.075, "density_g_cm3": 0.047, "optical_permittivity": 0.039}, "partly_crystallised_but_counted_with_the_rest": {"stacks": "0 of 10", "cells_of_the_glass": "0 of 6"}, "definitions": "The barrier for holes is the channel's valence edge less the insulator's, and that for electrons is the insulator's conduction edge less the channel's. By our own rule, the glass's valence edge passes over one filled level for every 20 anions, which in oxides usually puts it 0.2 to 0.7 eV under the highest, and with nitrogen can put it further. Its conduction edge passes over up to as many empty levels that are spread over fewer than ten atoms.", "run_times": ["r²SCAN and HSE06 on the channel's crystal in our DFT code (8 atoms): 8 s on 16 vCPUs (Intel Xeon).", "melt, quench and vibrations of the glass with PET-MAD, 6 runs (115 atoms): 1,742 to 2,979 s each on 4 vCPUs (AMD EPYC, Intel Xeon).", "r²SCAN relaxation of the glass in our DFT code, 6 runs (115 atoms): 110 to 466 s each on 16 vCPUs (AMD EPYC, Intel Xeon).", "levels of the glass in our DFT code, once with HSE06 and twice with dielectric-dependent PBE0, 6 runs (115 atoms): 327 to 579 s each on 16 vCPUs (AMD EPYC).", "melt and quench of the insulator on the channel with PET-MAD, 10 runs (285 atoms): 1,479 to 2,262 s each on 16 vCPUs (AMD EPYC).", "r²SCAN relaxation of the stack in our DFT code, 10 runs (381 atoms): 180 to 506 s each on 16 vCPUs (AMD EPYC, Intel Xeon)."]}